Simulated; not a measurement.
{"material": "amorphous SiO₂/largely crystalline HfO₂ with an oxide layer of 50% Nb and 50% Sc, at 10.9×10¹⁴ cations/cm²", "family": "thinner and thicker dipole layers between amorphous silica and largely crystalline hafnia", "design": {"dopant": "Nb", "codopant": "Sc", "share": 50, "cations": 12}, "added_cations_1e14_per_cm2": {"Nb": 5.44, "Sc": 5.44}, "method": "Learned potentials made this structure. NEP89 quenched the two films, and PET-MAD relaxed them, and then, with every mass set to 25 u, melted the middle of the stack at 5000 K, held it at 3200 K for 4.5 ps, cooled it to 1400 K in 9 ps and then to 100 K, and relaxed it. r²SCAN at 500 eV (PAW, Γ point, dipole correction) then relaxed it for up to 12 steps, towards 0.12 eV/Å. Atoms tagged 0 stayed where the potentials put them, and those tagged 2 moved as one body. The undoped stacks' and crystalline oxides' values were calculated beforehand in the DFT code, with the same PAW files. A threshold shift is the vacuum step of a blank, which is the same stack with a layer of HfO₂, less this stack's. The blank's layer has as many cations as this one. What HSE06 adds to the blank is taken from a blank with eight. No cell was tested for whether bonds still join the silica to the hafnia.", "check_against_measurements": "At this dose the method failed its check. With La, Al and Y, mean shifts from the blank were 0.37 V off, where predicting no shift gives 0.29, though the three came out in the measured order. From the stack with no layer, which wasn't the check's zero, they were 0.20 V off. The measured values were interpolated or scaled from other doses, and the other elements and quantities are unchecked at this one. No measured shift was compared for Nb. Measured with Sc alone, in other stacks: −0.05 V for a whole film of its oxide, with fixed charge taken out (Adachi et al., ECS Transactions 11(4), 157, 2007).", "limits": "There is no silicon channel, gate metal or fixed charge, and the layer was put at the interface by hand. The potentials have no explicit long-range electrostatics. PET-MAD's energies favour large dipoles more than r²SCAN's do, so it probably exaggerates differences between layers. The slab's free faces can set its gap. The melt's height is fixed by an assumed volume for each oxide, which the added thickness mostly repeats.", "note": "This is one small glass. Its step scatters from glass to glass by 0.6 to 1.2 V, depending on the layer, so only the mean of many is a prediction. A state's shares are as the DFT code divides it among the atoms, and another division would give other shares.", "zero_of_the_shifts": "The blank only adds HfO₂ to HfO₂, which should shift nothing, yet its vacuum step lies 0.41 ± 0.05 V from that of the stack with no layer, for an unknown cause. So the zero of these shifts is unsure by about that much, and those from the blank were mostly more negative than the measured ones. This layer's mean shift is negative from the blank and positive from the stack with no layer, so the calculation doesn't show which way it moves a threshold.", "threshold_shift_of_all_cells_V": {"mean": -0.199, "standard_error": 0.065, "cells": 128, "mean_from_the_stack_with_no_layer": 0.211}, "r2SCAN": {"vacuum_step_hafnia_less_silica_eV": -2.376, "slab_gap_eV": 2.865, "highest_filled_state_shares": {"O": 0.94, "Si": 0.0, "Hf": 0.04, "Sc": 0.01, "Nb": 0.01}, "lowest_empty_state_shares": {"O": 0.31, "Si": 0.0, "Hf": 0.01, "Sc": 0.03, "Nb": 0.65}, "threshold_shift_V": 0.493, "largest_force_left_eV_per_angstrom": 0.321, "dopants": {"Nb": {"effective_coordination_number": 4.62, "oxygen_bond_angstrom": 1.92, "share_of_its_oxygens_on_Si": 0.31, "share_of_its_oxygens_on_Hf": 0.46}, "Sc": {"effective_coordination_number": 5.24, "oxygen_bond_angstrom": 2.086, "share_of_its_oxygens_on_Si": 0.15, "share_of_its_oxygens_on_Hf": 0.67}}, "Si_O_Si_bridges": 42, "oxygens_on_one_Si": 12, "O_O_bonds": 0}, "structure_from_the_learned_potentials": {"cell_angstrom": [10.5, 10.5, 31.0], "elements": "O O O Si O O O Si Si Si O O O O Si O O O O O O O O O O Si Si O O O Si Si O Si O O Si O O O Si Si Si O Si O O Si O O O O O O O O Si O Si O O Si Si O Si O Si Si O Si O O O Hf O O Hf O O Hf O O O Hf O O Hf Hf Hf O O Hf Hf O O O Hf Hf O O O O O O O Hf O Hf Hf Hf O O O O O O O Hf O O Hf O O Hf O Hf O O O Hf Hf O Hf O O O O O O O O Hf Hf O Sc O O Sc O O O Sc Nb Nb O O O O O O O O Nb O O O Sc O O Nb Nb Sc O Nb Sc O O O O O", "tags": "100111011010110110000010100110101110001000001010011100100010110000110111221221111112122221112211212222122111121212221111221121111111212112222121111111111111111111111111111111111111", "positions_angstrom": [[6.367, 1.329, 11.852], [8.244, 7.063, 5.414], [1.873, 1.411, 7.233], [1.721, 3.134, 11.702], [1.146, 4.493, 12.387], [2.518, 6.22, 10.352], [1.326, 9.439, 7.502], [6.724, 6.367, 10.993], [9.774, 2.805, 9.808], [7.905, 9.722, 8.709], [7.33, 3.564, 12.654], [9.821, 8.393, 6.692], [7.28, 6.058, 12.474], [0.545, 2.81, 15.077], [4.308, 3.884, 6.622], [1.758, 2.004, 12.902], [5.748, 3.341, 10.382], [9.495, 9.501, 9.039], [7.973, 9.884, 5.498], [5.726, 4.216, 5.899], [7.394, 2.097, 5.766], [3.8, 10.243, 7.727], [5.719, 5.001, 14.326], [7.485, 3.846, 7.815], [7.287, 5.574, 9.708], [7.238, 3.66, 6.203], [0.405, 1.994, 6.982], [0.575, 2.556, 10.72], [6.78, 9.465, 12.774], [1.698, 5.361, 7.969], [3.636, 6.717, 11.427], [2.68, 9.256, 8.35], [3.115, 3.512, 10.877], [2.832, 9.681, 11.386], [8.35, 2.374, 10.486], [7.784, 0.582, 7.828], [1.443, 4.853, 6.438], [3.001, 4.612, 5.928], [3.428, 6.96, 15.692], [8.394, 4.509, 5.424], [8.338, 4.94, 8.673], [3.43, 1.327, 7.623], [1.965, 6.646, 8.908], [0.536, 7.417, 8.965], [7.698, 9.202, 11.484], [4.382, 4.26, 8.226], [9.569, 4.384, 9.564], [0.031, 8.687, 8.095], [7.431, 8.528, 7.671], [2.32, 9.76, 9.858], [3.706, 8.318, 11.459], [7.304, 7.823, 10.746], [0.649, 3.451, 6.346], [0.347, 5.81, 5.635], [7.333, 10.11, 10.162], [4.195, 2.248, 6.535], [9.213, 5.822, 5.95], [9.158, 5.789, 7.577], [7.201, 4.892, 13.588], [9.852, 1.128, 6.102], [10.169, 9.749, 17.314], [1.105, 1.518, 14.345], [8.248, 0.815, 6.275], [3.086, 7.684, 8.289], [8.273, 8.459, 6.255], [10.147, 2.132, 8.378], [1.498, 5.848, 13.188], [4.276, 3.327, 9.668], [3.798, 1.894, 9.095], [6.96, 2.684, 11.308], [0.498, 7.068, 12.687], [5.103, 6.187, 11.028], [9.15, 0.995, 23.31], [5.227, 9.832, 24.011], [0.878, 2.214, 21.608], [3.953, 2.689, 25.209], [5.426, 6.152, 23.698], [8.279, 9.767, 20.699], [5.571, 2.343, 21.563], [2.761, 5.026, 21.424], [1.276, 7.008, 18.622], [9.382, 7.901, 22.775], [4.615, 10.464, 16.676], [2.846, 7.715, 24.955], [9.496, 7.921, 19.51], [1.058, 4.365, 23.516], [5.32, 2.619, 23.668], [7.78, 0.952, 24.847], [0.388, 6.361, 23.498], [3.697, 1.066, 20.178], [6.39, 7.34, 19.848], [1.48, 7.109, 16.659], [2.606, 4.368, 24.818], [3.407, 9.67, 25.404], [8.999, 3.923, 23.043], [7.086, 6.834, 22.629], [10.488, 2.563, 23.775], [2.255, 0.455, 21.33], [6.025, 8.1, 24.5], [6.875, 5.94, 25.196], [3.812, 4.272, 23.173], [6.34, 4.338, 23.291], [1.247, 8.453, 14.926], [8.74, 9.473, 24.809], [1.152, 8.31, 24.046], [3.277, 10.467, 18.371], [0.31, 10.005, 21.412], [6.933, 0.753, 21.173], [10.077, 9.873, 19.472], [8.001, 7.574, 24.37], [8.258, 2.206, 21.197], [9.149, 2.622, 25.328], [4.26, 6.262, 21.255], [1.475, 2.698, 25.381], [1.576, 6.123, 25.259], [1.13, 0.706, 23.84], [3.732, 2.048, 17.813], [8.04, 7.703, 20.982], [7.769, 0.855, 16.714], [6.211, 4.488, 20.224], [10.237, 9.802, 23.247], [3.88, 7.742, 23.297], [2.944, 9.167, 21.336], [7.839, 4.144, 21.279], [6.164, 0.009, 25.586], [6.246, 5.688, 18.604], [5.847, 9.405, 21.926], [10.007, 6.646, 16.673], [8.928, 3.767, 19.361], [4.583, 8.232, 20.896], [10.078, 6.01, 18.921], [4.293, 5.325, 17.832], [7.912, 4.266, 24.694], [8.975, 3.326, 16.743], [6.443, 0.891, 23.282], [1.486, 6.421, 21.881], [2.444, 8.982, 17.237], [6.674, 2.704, 25.177], [9.305, 5.998, 24.706], [3.83, 0.893, 23.333], [4.031, 5.98, 25.217], [2.725, 3.876, 17.897], [2.705, 1.088, 24.979], [7.618, 8.844, 16.794], [6.244, 10.007, 17.722], [5.372, 1.509, 14.355], [9.076, 8.539, 14.747], [4.095, 1.838, 15.771], [3.615, 3.862, 15.908], [9.234, 9.207, 12.05], [1.556, 9.634, 12.404], [3.072, 9.322, 15.345], [0.102, 2.8, 19.924], [9.033, 10.014, 15.969], [6.127, 6.411, 16.555], [3.826, 0.373, 11.797], [9.411, 1.282, 19.025], [1.146, 4.887, 17.226], [8.116, 5.961, 18.042], [6.457, 1.028, 19.195], [3.066, 6.201, 12.863], [2.406, 0.853, 15.146], [5.312, 0.213, 13.022], [3.354, 3.909, 19.854], [8.863, 5.842, 20.792], [0.728, 4.596, 20.14], [8.12, 6.901, 16.127], [1.238, 2.548, 18.561], [6.432, 3.438, 17.973], [8.037, 2.456, 17.946], [4.603, 5.554, 15.8], [10.302, 4.506, 15.635], [10.378, 0.336, 14.443], [0.118, 8.794, 13.337], [5.01, 2.665, 19.656], [1.499, 0.03, 19.394], [4.476, 9.366, 14.033], [8.344, 5.23, 14.722], [4.737, 9.244, 19.063], [1.215, 5.698, 14.757]]}, "structure_after_r2SCAN": {"cell_angstrom": [10.5, 10.5, 31.0], "elements": "O O O Si O O O Si Si Si O O O O Si O O O O O O O O O O Si Si O O O Si Si O Si O O Si O O O Si Si Si O Si O O Si O O O O O O O O Si O Si O O Si Si O Si O Si Si O Si O O O Hf O O Hf O O Hf O O O Hf O O Hf Hf Hf O O Hf Hf O O O Hf Hf O O O O O O O Hf O Hf Hf Hf O O O O O O O Hf O O Hf O O Hf O Hf O O O Hf Hf O Hf O O O O O O O O Hf Hf O Sc O O Sc O O O Sc Nb Nb O O O O O O O O Nb O O O Sc O O Nb Nb Sc O Nb Sc O O O O O", "tags": "100111011010110110000010100110101110001000001010011100100010110000110111221221111112122221112211212222122111121212221111221121111111212112222121111111111111111111111111111111111111", "positions_angstrom": [[6.112, 1.207, 11.5], [8.244, 7.063, 5.414], [1.873, 1.411, 7.233], [1.772, 2.96, 11.636], [1.194, 4.257, 12.414], [2.462, 6.131, 10.338], [1.326, 9.439, 7.502], [6.628, 6.262, 10.968], [9.75, 2.742, 9.807], [7.905, 9.722, 8.709], [7.338, 3.194, 12.631], [9.821, 8.393, 6.692], [7.347, 5.668, 12.275], [0.59, 2.517, 14.916], [4.308, 3.884, 6.622], [1.773, 1.748, 12.741], [5.832, 3.386, 10.284], [9.495, 9.501, 9.039], [7.973, 9.884, 5.498], [5.726, 4.216, 5.899], [7.394, 2.097, 5.766], [3.8, 10.243, 7.727], [5.724, 4.734, 14.146], [7.485, 3.846, 7.815], [7.338, 5.825, 9.588], [7.238, 3.66, 6.203], [0.405, 1.994, 6.982], [0.589, 2.497, 10.653], [7.165, 9.807, 12.916], [1.698, 5.361, 7.969], [3.625, 6.564, 11.383], [2.68, 9.256, 8.35], [3.173, 3.444, 10.887], [2.879, 9.534, 11.358], [8.354, 2.187, 10.439], [7.784, 0.582, 7.828], [1.443, 4.853, 6.438], [3.001, 4.612, 5.928], [3.486, 6.775, 15.522], [8.394, 4.509, 5.424], [8.338, 4.94, 8.673], [3.43, 1.327, 7.623], [1.965, 6.646, 8.908], [0.536, 7.417, 8.965], [7.697, 9.104, 11.549], [4.382, 4.26, 8.226], [9.462, 4.325, 9.647], [0.031, 8.687, 8.095], [7.431, 8.528, 7.671], [2.339, 9.734, 9.858], [3.735, 8.16, 11.388], [6.799, 7.821, 11.22], [0.649, 3.451, 6.346], [0.347, 5.81, 5.635], [7.329, 9.916, 10.176], [4.195, 2.248, 6.535], [9.213, 5.822, 5.95], [9.158, 5.789, 7.577], [7.217, 4.584, 13.452], [9.852, 1.128, 6.102], [10.139, 9.454, 17.038], [1.113, 1.223, 14.157], [8.248, 0.815, 6.275], [3.086, 7.684, 8.289], [8.273, 8.459, 6.255], [10.147, 2.132, 8.378], [1.54, 5.636, 13.142], [4.314, 3.319, 9.648], [3.798, 1.894, 9.095], [6.929, 2.516, 11.184], [0.514, 6.779, 12.568], [5.033, 5.919, 10.96], [9.119, 0.597, 23.008], [5.195, 9.434, 23.709], [0.872, 1.822, 21.328], [3.921, 2.291, 24.907], [5.394, 5.754, 23.396], [8.258, 9.39, 20.414], [5.522, 1.95, 21.283], [2.718, 4.651, 21.141], [1.389, 6.623, 18.419], [9.35, 7.514, 22.479], [4.582, 10.211, 16.441], [2.815, 7.316, 24.653], [9.513, 7.556, 19.211], [1.027, 3.967, 23.214], [5.288, 2.221, 23.366], [7.748, 0.554, 24.545], [0.357, 5.963, 23.196], [3.659, 0.731, 19.935], [6.395, 6.976, 19.56], [1.492, 6.913, 16.451], [2.574, 3.97, 24.516], [3.376, 9.271, 25.102], [8.981, 3.525, 22.753], [7.06, 6.443, 22.319], [10.456, 2.165, 23.473], [2.242, 0.061, 21.091], [5.994, 7.702, 24.198], [6.843, 5.542, 24.894], [3.781, 3.874, 22.871], [6.309, 3.94, 22.99], [1.28, 8.211, 14.745], [8.709, 9.075, 24.507], [1.12, 7.912, 23.744], [3.251, 10.195, 18.129], [0.298, 9.59, 21.132], [6.884, 0.364, 20.877], [10.064, 9.504, 19.195], [7.97, 7.176, 24.068], [8.194, 1.82, 20.901], [9.117, 2.224, 25.026], [4.223, 5.881, 20.936], [1.444, 2.3, 25.079], [1.545, 5.725, 24.958], [1.099, 0.308, 23.538], [3.715, 1.794, 17.59], [8.063, 7.306, 20.676], [7.724, 0.529, 16.475], [6.227, 4.123, 19.972], [10.206, 9.404, 22.945], [3.848, 7.344, 22.995], [2.926, 8.779, 21.002], [7.869, 3.771, 20.979], [6.132, -0.389, 25.284], [6.254, 5.316, 18.337], [5.797, 9.025, 21.634], [10.031, 6.437, 16.52], [8.971, 3.385, 19.108], [4.568, 7.85, 20.566], [10.152, 5.634, 18.645], [4.284, 5.025, 17.59], [7.881, 3.868, 24.392], [8.945, 2.962, 16.49], [6.412, 0.493, 22.98], [1.461, 6.055, 21.604], [2.419, 8.741, 17.0], [6.642, 2.306, 24.875], [9.273, 5.6, 24.404], [3.798, 0.495, 23.031], [4.0, 5.582, 24.916], [2.655, 3.604, 17.665], [2.674, 0.69, 24.677], [7.603, 8.535, 16.538], [6.211, 9.677, 17.453], [5.433, 1.468, 14.249], [9.107, 8.225, 14.533], [4.035, 1.614, 15.582], [3.521, 3.634, 15.686], [9.271, 8.831, 11.854], [1.582, 9.407, 12.331], [3.166, 9.04, 15.102], [0.14, 2.369, 19.604], [9.005, 9.734, 15.695], [6.134, 6.112, 16.35], [3.823, 0.214, 11.851], [9.399, 0.921, 18.761], [0.944, 4.491, 17.106], [8.14, 5.565, 17.803], [6.423, 0.694, 18.907], [3.094, 6.039, 12.834], [2.413, 0.55, 14.939], [5.41, 0.158, 12.968], [3.353, 3.565, 19.576], [8.926, 5.467, 20.534], [0.78, 4.174, 19.876], [8.14, 6.597, 15.964], [1.251, 2.153, 18.219], [6.412, 3.116, 17.704], [8.008, 2.115, 17.7], [4.581, 5.301, 15.591], [10.28, 4.184, 15.435], [10.364, 0.07, 14.227], [0.14, 8.511, 13.171], [4.987, 2.332, 19.389], [1.456, -0.265, 19.152], [4.669, 9.173, 13.872], [8.362, 4.941, 14.57], [4.713, 8.92, 18.776], [1.259, 5.476, 14.712]]}, "run_times": ["melt and quench of 2 cells with the learned potential PET-MAD, 64 runs (180 atoms): 2,268 to 5,567 s each on 4 vCPUs (AMD EPYC, Intel Xeon).", "r²SCAN relaxation, 128 runs (180 atoms): 93 to 1,139 s each on 16 vCPUs (AMD EPYC, Intel Xeon).", "HSE06 single point, 4 runs (180 atoms): 490 to 1,133 s each on 16 vCPUs (AMD EPYC, Intel Xeon)."]}